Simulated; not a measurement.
{"formula": "Ba2CdGe2O7", "space_group": "P-42_1m", "property": "relaxed structure and formation energy", "method": {"name": "r²SCAN", "program": "dft", "known_error": "On oxides and halides in our tests, it missed measured formation enthalpies by 0.07 eV per atom and volumes by 1% on average. Its competing phases and elements may have used any of our builds. Put on one zero, their energies agreed within 0.13 meV per atom in nine of ten, but about one magnetic run in fifty ended in another state."}, "notes": ["A learned potential took the relaxation's first steps, and DFT finished it. No distortion of lower symmetry was looked for, except any that an order of spins or orbitals brings, so the crystal may be unstable against one.", "The hull is built from a list of measured and predicted phases of these elements, in the same method. Most of those were relaxed by a learned potential and then loosely by DFT, which in a few left the potential's cell as it was.", "A label such as O1 counts that element's sites, in the structure's order.", "The formation energy is relative to bcc Ba, hcp Cd, diamond Ge and O₂ molecules.", "Our list of phases has no other structure of this formula, so none was compared.", "The relaxed crystal is itself among the listed phases, one from the Materials Project.", "The gap in r²SCAN is typically 20 to 30% too narrow, by our tests."], "structure": {"cell": {"a": 8.661, "c": 5.537}, "sites": [["Ba", "4e", 0.1656, 0.6656, 0.4935], ["Cd", "2a", 0, 0, 0], ["Ge", "4e", 0.3626, 0.8626, 0.0531], ["O", "2c", 0, 0.5, 0.8338], ["O", "4e", 0.3601, 0.8601, 0.7419], ["O", "8f", 0.0773, 0.1963, 0.7904]], "relaxed_in": "r²SCAN", "before_relaxation": {"source": "a calculated one from the Materials Project", "space_group": "P-42_1m", "cell": {"a": 8.691, "c": 5.558}, "sites": [["Ba", "4e", 0.1651, 0.6651, 0.4929], ["Cd", "2a", 0, 0, 0], ["Ge", "4e", 0.3628, 0.8628, 0.0527], ["O", "2c", 0, 0.5, 0.8351], ["O", "4e", 0.3603, 0.8603, 0.7419], ["O", "8f", 0.0769, 0.1969, 0.7908]]}}, "values": {"formation_energy_eV_per_atom": -2.304, "energy_above_hull_meV_per_atom": 0, "cohesive_energy_eV_per_atom": 5.04, "band_gap_eV": 3.51, "gap_is_direct": false, "least_direct_gap_eV": 3.65, "density_g_per_cm3": 5.15, "volume_Å3_per_atom": 17.31, "magnetic_order": "none", "dimensions_of_bonding": 3, "is_polar": false, "nearest_neighbours_Å": {"Ge–O": 1.72, "Cd–O": 2.16, "Ba–O": 2.74}, "neighbours": {"Ba": "8 O at 2.74 to 2.96 Å", "Cd": "4 O at 2.16 Å [CdO₄ tetrahedron, angles 107 to 115°]", "Ge": "4 O (1 at 1.72, 2 at 1.76 and 1 at 1.80 Å) [GeO₄ tetrahedron, angles 100 to 119°]", "O1": "2 Ge at 1.80 Å (139° apart) and 2 Ba at 2.77 Å", "O2": "1 Ge at 1.72 Å and 3 Ba (1 at 2.75 and 2 at 2.96 Å)", "O3": "1 Ge at 1.76 Å, 1 Cd at 2.16 Å (Ge–O–Cd 118°) and 2 Ba at 2.74 and 2.93 Å"}, "shortest_distances_of_other_pairs_Å": {"Ge–Ge": 3.37, "Cd–Ge": 3.37, "Ba–Ge": 3.43}, "lowest_mixture_of_other_formulas": [{"formula": "BaGeO3", "space_group": "C2/c", "share_of_atoms": 0.833, "formation_energy_eV_per_atom": -2.502, "structure_is_from": "OQMD"}, {"formula": "CdO", "space_group": "Fm-3m", "share_of_atoms": 0.167, "formation_energy_eV_per_atom": -1.257, "structure_is_from": "the Materials Project"}], "energy_above_that_mixture_meV_per_atom": -10}, "notes_on_the_results": {"notes": ["Through its 8 O, Ba shares a face with 1 Ba, edges with 4 Ba and 3 Ge, and corners with 4 Cd and 3 Ge. Through its 4 O, Cd shares corners with 8 Ba and 4 Ge. Through its 4 O, Ge shares edges with 3 Ba, and corners with 3 Ba, 2 Cd and 1 Ge (Ge–O–Ge 139°).", "No moments survive from a start with parallel spins.", "The band gap is indirect, from Z to Γ. The least direct gap lies at Γ."]}, "run_times": {"relaxation_and_ground_state": ["The learned potential PET-MAD, first guess at the structure, which DFT may not use (24 atoms): 19 s on 4 vCPUs (Intel Xeon).", "r²SCAN single point, 2 runs (24 atoms): 45 s (24 k-points, spin-polarised) and 55 s (90 k-points) on 4 vCPUs (Intel Xeon).", "r²SCAN relaxation (24 atoms, 24 k-points, 4 steps): 18 s on 4 vCPUs (Intel Xeon).", "r²SCAN single point with band energies (24 atoms, 24 k-points, bands at 25 k-points): 16 s on 16 vCPUs (Intel Xeon).", "r²SCAN single point with band energies (24 atoms, 24 k-points, bands at 6 k-points): 17 s on 4 vCPUs (Intel Xeon).", "Together these used 15 vCPU-minutes."]}}